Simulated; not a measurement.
{"formula": "HfO2", "space_group": "P4_2/nmc", "property": "vacancy", "of": {"defect": "O vacancy", "charge": 0}, "method": {"name": "r²SCAN supercell, relaxed in a fixed cell", "program": "dft", "known_error": "In 25 pure metals the vacancy's energy was 0.3 eV from the measured one on average and up to 1.1 eV off, and O's in twelve oxides 0.8 eV and up to 1.9; no alloy or metallic compound was checked, and of magnetic compounds only two oxides, whose O vacancies were 0.3 and 0.9 eV too high."}, "notes": ["It is in a supercell of 96 atoms that repeats every 10.4 Å.", "In the compound the chemical potential of O is at most its element's, and wherever it is lower, the vacancy costs less by as much.", "Only the neutral defect was calculated, though in a crystal with a gap a charged one may cost less.", "The values leave out spin–orbit coupling.", "The remaining notes are on the crystal's structure and ground state.", "The gap in r²SCAN is typically 20 to 30% too narrow, by our tests."], "structure": {"origin_choice": 2, "cell": {"a": 3.577, "c": 5.202}, "sites": [["Hf", "2a", 0.75, 0.25, 0.75], ["O", "4d", 0.25, 0.25, 0.0539]], "relaxed_in": "r²SCAN", "starting_structure": "a calculated one from the Materials Project"}, "values": {"formation_energy_with_its_atom_put_in_its_element_eV": 6.46, "the_same_with_no_atom_moved_eV": 6.69, "element_as": "O₂ molecules", "change_of_net_moment_muB": 0.0}, "ground_state": {"method": "r²SCAN", "program": "dft", "energy_above_hull_meV_per_atom": 48, "magnetic_order": "none"}, "notes_on_the_results": {"notes": ["Relaxing moves the nearest atoms: 4 Hf by between 0.12 Å inwards and 0.04 Å outwards.", "The crystal's gap in r²SCAN is 5.27 eV, and the vacancy leaves 2.0 electrons in it, about 3.1 eV above the valence band. Its empty levels lie down to about 0.2 eV under the conduction band.", "A learned potential (PET-OMat) gave DFT its first guess, and found no other low minimum by pushing the atoms around this vacancy.", "The remaining notes are on the crystal's structure and ground state.", "The crystal lies 48 meV per atom above another structure of this formula, a measured one (COD 1528988) in space group P2_1/c."]}, "run_times": {"this_property": ["The learned potential PET-OMat, relaxations of a supercell with a vacancy (95 atoms, 1 defect position): 57 s on 16 vCPUs (Intel Xeon).", "r²SCAN relaxation in a fixed cell, 2 runs (2×2×2 k-mesh): 3.0 min (96 atoms, 4 steps) and 7.6 min (95 atoms, 10 steps) on 16 vCPUs (AMD EPYC).", "r²SCAN single point, 4 runs (95 atoms): from 37 s (2×2×2 k-mesh) to 3.0 min (2×2×2 k-mesh, spin-polarised) on 16 vCPUs, summing to 6.5 min.", "r²SCAN single point, 2 runs (6 atoms): 2 s (432 k-points) and 2 s (128 k-points) on 4 vCPUs (AMD EPYC).", "Together these used 4.8 vCPU-hours.", "Its runs, timed or not, include those on the perfect crystal, but not any shared ones behind its element's energy."]}}